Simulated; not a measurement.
{"material": "amorphous Hf₈₀Si₂₀ oxynitride with 48% N", "family": "amorphous high-κ oxides", "design": {"base": "Hf", "second": "Si", "second_percent": 20, "third": null, "third_percent": 0, "fourth": null, "fourth_percent": 0, "nitrogen": 48}, "nominal_atomic_percent": {"Hf": 30.62, "N": 29.63, "O": 32.1, "Si": 7.65}, "method": "The learned potential PET-MAD-S 1.6 cooled 6 melts of about 102 atoms (starting temperature 4300 to 4500 K) at 94 to 99 K/ps, with its pressure corrected to DFT's, to 45% of their starting temperature, and then to 300 K in a few ps. r²SCAN+rVV10 then relaxed each glass's atoms and volume at 0 K. Springs kept the hot anions from pairing. So fast a quench leaves more disorder than a real glass has, and the composition may really crystallise or unmix. VASP then calculated the cells in r²SCAN+rVV10 at one k-point, without spin. A cell counts as relaxed if no force is over 0.15 eV/Å. A learned potential proposes how the ions follow a strain or a field, and directions in which it slides are pinned. That can leave one cell's modulus a fifth too high. The moduli are Voigt's averages, an upper bound. Neighbours are counted within 1.32 times the cation's usual distance to its three nearest anions, and their means are over the cations. The mean bond length averages each kind of bond's median. The formation energy is from the elements' crystals and molecules, whose runs had their own cutoff and k-meshes, with no correction. The electrons' responses are plain r²SCAN's. The spectrum is of independent electrons on a finer mesh, with the empty bands raised by HSE06's shift. Tauc's line is fitted where α is 30,000 to 200,000 per cm, and no gap is given where it ends well below the cells' lowest transitions. The index is at 633 nm, from ε∞ in a finite field, with that spectrum's dispersion.", "check_against_measurements": {"summary": "Against measurements on dense films and bulk glasses of oxides and oxynitrides, this method's mean error, and its root-mean-square error in a change, were: density 1% low and 5% (45 cases); Young's modulus 18% low and 21% (29 cases); index 1% high and 3% (34 cases); dielectric constant κ 3% low and 37% (76 cases); Tauc gap 13% low and 23% (31 cases, and 1 with no value). Over amorphous materials of all sorts, they were 1% high and 2% for 50 bond lengths, and 1% high and 13% for 53 coordination numbers. No formation energy or thermal conductivity was compared.", "properties": {"density": {"bar": "met", "least_change_taken_as_resolved": "12%"}, "Young's modulus": {"bar": "missed, with an error in a change of 21% (23% among films), against a bar of 11% and 64% for predicting no change", "least_change_taken_as_resolved": "26%"}, "refractive index": {"bar": "missed, with an error in a change of 4.1% among films, against a bar of 3.5% and 19% for predicting no change", "least_change_taken_as_resolved": "7%"}, "dielectric constant κ": {"bar": "missed, with an error in a change of 37% (45% among films), against a bar of 15% and 90% for predicting no change", "least_change_taken_as_resolved": "57%"}, "Tauc gap": {"bar": "missed, with an error in a change of 23%, against a bar of 9% and 39% for predicting no change", "least_change_taken_as_resolved": "26%"}, "mean bond length": {"bar": "missed, with an error in a change of 2.7% among films, against a bar of 2% and 22% for predicting no change", "least_change_taken_as_resolved": "4%"}, "mean coordination number": {"bar": "missed, with an error in a change of 13% (15% among films), against a bar of 10% and 69% for predicting no change", "least_change_taken_as_resolved": "17%"}}}, "density_g_per_cm3": {"mean": 8.768, "standard_error": 0.124, "cells": 6}, "youngs_modulus_gpa": {"mean": 154.547, "standard_error": 7.87, "cells": 6}, "refractive_index": {"mean": 2.341, "standard_error": 0.026, "cells": 4}, "static_dielectric_constant": {"mean": 20.849, "standard_error": 0.762, "cells": 4}, "tauc_gap_ev": {"mean": 3.475, "standard_error": 0.108, "cells": 4}, "mean_coordination": {"mean": 5.592, "standard_error": 0.054, "cells": 6}, "mean_bond_length_angstrom": {"mean": 2.079, "standard_error": 0.006, "cells": 6}, "formation_energy_ev_per_atom": {"mean": -2.569, "standard_error": 0.011, "cells": 6}, "reuss_lower_bound_on_youngs_modulus_gpa": 135.373, "neighbours": {"Hf": {"N": {"number": 2.984, "median_distance_angstrom": 2.154}, "O": {"number": 3.011, "median_distance_angstrom": 2.132}}, "N": {"Hf": {"number": 3.083, "median_distance_angstrom": 2.154}, "Si": {"number": 0.639, "median_distance_angstrom": 1.72}}, "O": {"Hf": {"number": 2.857, "median_distance_angstrom": 2.132}, "Si": {"number": 0.372, "median_distance_angstrom": 1.662}}, "Si": {"N": {"number": 2.447, "median_distance_angstrom": 1.72}, "O": {"number": 1.553, "median_distance_angstrom": 1.662}}}, "spectrum": {"note": "Near and below the gap it includes the defect states that so fast a quench leaves.", "photon_energy_ev": [2.5, 3.0, 3.5, 4.0, 4.5, 5.0, 5.5, 6.0, 6.5], "epsilon_2": [0.0, 0.0, 0.046, 0.497, 1.513, 2.797, 3.784, 4.888, 5.387]}, "notes_on_the_results": {"remarks": ["HSE06's highest filled and lowest empty levels at Γ, which may be a defect's, lie 3.38, 3.31, 3.62, 3.43 eV apart in the cells. It puts the six levels on each side of the gap 0.82 eV further apart, on average, than r²SCAN does.", "Tauc's line is fitted to the cells' mean r²SCAN spectrum of independent electrons, raised by that much, where α is 30,000 to 200,000 cm⁻¹. α first reaches 10,000 cm⁻¹ at 3.65 eV and 100,000 cm⁻¹ at 4.40 eV.", "The cells' own indices are 2.266, 2.360, 2.390, 2.346, and those cells' mean density is 8.737 g/cm³."]}, "run_times": ["melt and quench on the learned potential PET-MAD-S 1.6 (with VASP's single points, to correct its pressure), 6 runs (99 to 102 atoms): 3,914 to 8,145 s each on 4 vCPUs (AMD EPYC, Intel Xeon).", "r²SCAN+rVV10 relaxation in VASP, 6 runs (99 to 102 atoms): 316 to 961 s each on 16 vCPUs (AMD EPYC, Intel Xeon).", "r²SCAN response to a field in VASP, 4 runs (99 to 102 atoms): 1,296 to 3,538 s each on 16 vCPUs (AMD EPYC).", "r²SCAN+rVV10 force constants in VASP, 4 runs (99 to 102 atoms): 484 to 771 s each on 16 vCPUs (AMD EPYC, Intel Xeon).", "r²SCAN+rVV10 elastic constants in VASP, 6 runs (99 to 102 atoms): 747 to 1,681 s each on 16 vCPUs (AMD EPYC, Intel Xeon).", "HSE06 levels in VASP, 4 runs (99 to 102 atoms): 194 to 313 s each on 16 vCPUs (AMD EPYC).", "r²SCAN optical spectrum in VASP, 4 runs (99 to 102 atoms): 438 to 813 s each on 16 vCPUs (AMD EPYC, Intel Xeon)."]}